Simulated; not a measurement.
{"formula": "TbDyCu2O4", "space_group": "P-3m1", "property": "refractive index and optical absorption", "method": {"name": "r²SCAN by independent particles, moved to HSE06's gap, without excitons, local fields, phonons or spin–orbit coupling", "program": "our DFT code", "known_error": "We have no test with 4f electrons held in the core, and in our tests on 54 other crystals with direct gaps over 1.2 eV, it missed the refractive index measured below the gap by 3% on average."}, "notes": ["The 4f electrons of Tb and Dy are held in the core, so every transition from or to them is missing, and the real crystal can absorb light below these onsets.", "The onsets share the error of HSE06's gap. In our tests on 80 compounds of Cu or Ag, HSE06 missed the measured gap by 0.35 eV on average, and was usually too narrow.", "The remaining notes are on the crystal's structure and ground state.", "Tb and Dy are calculated as trivalent, with their 4f electrons held in the core, so those moments and levels are left out. Their PAW files are pslibrary's, regenerated with an added f projector that was set by agreement with VASP.", "r²SCAN binds monovalent Cu in oxides too weakly against divalent Cu and the metal, by about 0.1 eV for each Cu atom in our test against measurement. So it makes Cu₂O unstable against CuO and Cu, though the real one is stable. Tb's filled 4f level can really lie above the anions' bands, and narrow the gap greatly.", "r²SCAN puts Cu's and Ag's filled d levels too high, so such a compound's gap is typically 0.8 to 1.5 eV too narrow, and can close."], "values": {"refractive_index_at_long_wavelengths": 2.06, "electronic_permittivity": 4.26, "refractive_index_at_589_nm": 2.15, "refractive_index_at_589_nm_by_polarisation": {"across c": 2.21, "along c": 2.02}, "birefringence_at_long_wavelengths": 0.146, "birefringence_at_589_nm": 0.187, "abbe_number": 16, "onset_of_direct_absorption_at_1_per_μm_eV": 4.02, "onset_above_band_gap_eV": 0.1, "onset_of_direct_absorption_at_10_per_μm_eV": 4.07, "direct_absorption_at_589_nm_per_μm": 0, "efficiency_of_an_ideal_solar_cell_0.5_μm_thick_by_direct_absorption_percent": 0.0}, "structure": {"cell": {"a": 3.545, "c": 11.33}, "sites": [["Tb", "1a", 0, 0, 0], ["Dy", "1b", 0, 0, 0.5], ["Cu", "2d", "1/3", "2/3", 0.2508], ["O", "2d", "1/3", "2/3", 0.0913], ["O", "2d", "1/3", "2/3", 0.4102]], "relaxed_in": "r²SCAN", "starting_structure": "a calculated one from the Open Quantum Materials Database"}, "ground_state": {"method": "r²SCAN", "program": "our DFT code", "energy_above_hull_meV_per_atom": 24, "magnetic_order_without_4f_moments": "none"}, "notes_on_the_results": {"notes": ["Every transition is moved up by 1.03 eV, which makes the least direct gap 4.02 eV, as in HSE06. The band gap in HSE06 is 3.92 eV, and without phonons nothing is absorbed between the two.", "The transition across r²SCAN's least direct gap, at M, is allowed: its Kane energy 2|p|²/m is 2.52 eV, as a mean over polarisations (3.8 across c and 0.00 along c).", "Some polarisation reaches 1 per μm at 4.02 eV, and at 4.13 eV all of them do, a spread of 0.10 eV. By axis, it is first reached at 4.02 eV across c and 4.13 eV along c.", "Up to 11 eV, the mean ε₂, smoothed by 0.1 eV, has peaks of 7.6 at 5.0 eV, 2.8 at 6.1 eV, 4.0 at 7.5 eV and 4.2 at 8.9 eV."]}, "run_times": {"this_property": ["Our DFT code, HSE06 single point with band energies (8 atoms, 98 k-points, bands at 4 k-points): 58 s on 16 vCPUs (Intel Xeon).", "Our DFT code, r²SCAN single point with independent-particle optics (8 atoms, 144 k-points, 79 bands, k·p interpolation between the k-points): 41 s on 4 vCPUs (Intel Xeon).", "Our DFT code, r²SCAN single point with independent-particle optics (8 atoms, 144 k-points, 1 k-point for the optics, 24 empty bands): 11 s on 4 vCPUs (Intel Xeon).", "Together these used 19 vCPU-minutes."]}}